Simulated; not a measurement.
{"formula": "Ti3In", "space_group": "I4/mmm", "property": "electric field gradients and quadrupole couplings", "method": {"name": "r²SCAN", "program": "dft", "known_error": "In our tests on 74 crystals, none a known magnet or with a U, 83 quadrupole couplings lay typically 10% from the measured ones, but small ones can be far off, and in four salts with nearly degenerate d orbitals Fe's Mössbauer splittings were mostly 1.6 to 3 times too large."}, "notes": ["The gradients are for atoms at rest. Vzz is the tensor's principal value of largest size. A coupling is the size of eQVzz/h, for the isotope's tabulated quadrupole moment Q (Stone, IAEA, INDC(NDS)-0833, 2021). A site's number counts its element's sites in the structure's order.", "Spin–orbit coupling is left out, which can move the gradients at and beside In. In our tests it moved some heavy elements' by next to nothing, and Bi's in Bi₂Se₃ by over half.", "The gradients are those of the magnetic state, whose order, uneven filling of the orbitals or slight distortion can give a site a gradient or an asymmetry that the structure's symmetry forbids. Where it makes a site's atoms differ, the largest is given. An NQR line leaves out the hyperfine field of that order, which would split it.", "The remaining notes are on the crystal's structure and ground state.", "r²SCAN can give a metal moments that are too large, or that the real one lacks, and can choose the wrong order."], "caution": "Some of these results are doubtful; see the notes after them.", "values": {"sites": {"Ti1": {"Vzz_1e21_V_per_m2": -5.92, "asymmetry": 0.12, "isotope": "49Ti", "quadrupole_coupling_size_MHz": 35.3, "highest_NQR_line_MHz": 7.56}, "Ti2": {"Vzz_1e21_V_per_m2": 1.1, "asymmetry": 0.28, "isotope": "49Ti", "quadrupole_coupling_size_MHz": 6.56, "highest_NQR_line_MHz": 1.39}, "In": {"Vzz_1e21_V_per_m2": 1.99, "asymmetry": 0.23, "Vzz_axis": "at 83° to its shortest bond (to Ti)", "isotope": "115In", "quadrupole_coupling_size_MHz": 37.1, "highest_NQR_line_MHz": 6.15}}}, "structure": {"cell": {"a": 4.066, "c": 8.83}, "sites": [["Ti", "2a", 0, 0, 0], ["Ti", "4d", 0, 0.5, 0.25], ["In", "2b", 0, 0, 0.5]], "relaxed_in": "r²SCAN", "starting_structure": "a calculated one from the Open Quantum Materials Database"}, "ground_state": {"method": "r²SCAN", "program": "dft", "energy_above_hull_meV_per_atom": 0, "magnetic_order": "antiferromagnetic"}, "notes_on_the_results": {"notes": ["By Löwdin's projections, In's p orbital along the axis of Vzz holds 1.01 electrons, and the two across it 0.96 each on average. These counts move charge from anions to cations, so they compare only between sites with like neighbours, and to about 0.03 electron. In our tests an imbalance of under 0.2 electron followed the gradient poorly.", "At Ti1 and Ti2, a coarser mesh of k-points may change the gradient by up to a quarter, or by 0.04 × 10²¹ V/m² where it is small.", "The remaining notes are on the crystal's structure and ground state.", "In its magnetic order, a distortion strains the crystal by up to 1.5% and shifts atoms by up to 0.02 Å, which is averaged out in the structure that is given."]}, "run_times": {"this_property": ["r²SCAN single point with electric field gradients, 2 runs (8 atoms, spin-polarised): 30 s (1,536 k-points) and 65 s (2,916 k-points) on 16 vCPUs (AMD EPYC).", "r²SCAN single point (8 atoms, 1,600 k-points, spin-polarised): 40 s on 16 vCPUs (AMD EPYC).", "Together these used 36 vCPU-minutes."]}}